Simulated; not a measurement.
{"formula": "Y4Co4Ga", "space_group": "C2/m", "property": "plasma frequency and Fermi velocity", "method": {"name": "r²SCAN", "program": "The DFT code and BoltzTraP2 26.3.1", "known_error": "In our tests on 28 metals, its plasma frequencies missed the measured ones by 13% in the median and were mostly too high, most of all in the magnets Fe and FeSn, at 1.7 and 2.6 times the measured."}, "notes": ["BoltzTraP2 interpolated the bands from 2664 irreducible k-points. The sums over the Fermi surface are at 300 K, without spin–orbit coupling. The plasma frequency is Drude's, unscreened. All electrons are taken to have one mean free path λ, which isn't calculated. Correlations that make electrons heavier are left out.", "These are the figures of the magnetic order that is given, and can change much with that order.", "The remaining notes are on the crystal's structure and ground state.", "r²SCAN puts the magnetic metals Cr, Fe and Co too low in energy beside many of their compounds, so one that has been made can seem unstable, most of all where that element is among its competing phases.", "r²SCAN can give a metal moments that are too large, or that the real one lacks, and can choose the wrong order."], "caution": "The crystal's structure or ground state is in some doubt; see the notes after the results.", "structure": {"cell": {"a": 10.228, "b": 4.234, "c": 8.598, "beta": 108.3}, "sites": [["Y", "4i", 0.112, 0, 0.3807], ["Y", "4i", 0.2319, 0, 0.8366], ["Co", "4i", 0.4211, 0, 0.3746], ["Co", "4i", 0.4689, 0, 0.131], ["Ga", "2a", 0, 0, 0]], "relaxed_in": "r²SCAN", "starting_structure": "a calculated one from the Materials Project"}, "values": {"plasma_frequency_eV": 2.82, "rms_fermi_velocity_1e5_m_per_s": 3.13, "resistivity_times_mean_free_path_1e-16_ohm_m2": 20.9, "lowest_plasma_frequency_eV": 2.25, "highest_plasma_frequency_eV": 3.65, "resistivity_times_mean_free_path_along_best_axis_1e-16_ohm_m2": 13.7, "resistivity_times_mean_free_path_along_worst_axis_1e-16_ohm_m2": 30.1, "spin_polarisation_of_current_percent": 26}, "ground_state": {"method": "r²SCAN", "program": "dft", "energy_above_hull_meV_per_atom": 56, "magnetic_order": "ferromagnetic", "kind_of_order_is_decided_in_this_method": false}, "notes_on_the_results": {"notes": ["The plasma frequency is 3.65 eV along b, 2.34 at 34° from the normal to the ab plane and 2.25 at 34° from a, with a root mean square of 2.82.", "The resistivity times λ is 13.7 × 10⁻¹⁶ Ω m² along b, 27.0 at 28° from the normal to the ab plane and 30.1 at 28° from a, with a harmonic mean of 20.9.", "The mean plasma frequency is 2.24 eV for the majority spin and 1.71 eV for the minority spin, which add in squares. In these sums the two spins have 0.31 and 0.29 states per eV and atom, with root-mean-square velocities of 3.46 and 2.73 × 10⁵ m/s. With one relaxation time, the current's spin polarisation is 26%, in favour of the majority spin.", "The remaining notes are on the crystal's structure and ground state.", "The magnetic order is undecided, since the lowest states are too close to rank with confidence."]}, "run_times": {"this_property": ["r²SCAN single point with band energies, 11 runs (9 atoms, 576 k-points, spin-polarised): from 32 s (bands at 320 k-points) to 94 s (bands at 427 k-points) on 16 vCPUs, summing to 8.7 min.", "BoltzTraP2, band interpolation and Boltzmann transport, 4 runs (9 atoms, 13 bands): from 7 s (134 irreducible k-points) to 49 s (2,664 irreducible k-points) on 4 vCPUs (AMD EPYC), summing to 73 s.", "Together these used 2.4 vCPU-hours."]}}